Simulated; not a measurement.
{"formula": "Zn3WN4", "space_group": "Pmn2_1", "property": "electronic permittivity and Born charges", "method": {"name": "HSE06 perturbation theory, with the ions held, on the structure from r²SCAN", "program": "dft", "known_error": "In our tests of HSE06 on 19 crystals without moments, the electronic permittivity was typically 2% from the measured one, and at worst 35% too low."}, "notes": ["The indices and the reflectance, at normal incidence, hold well below the gap and above the vibrations, and the polarisability is by Clausius and Mossotti's relation. A single permittivity is a mean over directions, and the single index and the reflectance follow from the mean electronic permittivity. The principal indices are listed lowest first, and the birefringence is their spread.", "Tensors have x along a and y in the plane of a and b, and a Born tensor is that of the atom at its site's listed position, with a row for each direction of the field. An element's sites are numbered in the structure's order.", "The structure's stability wasn't tested in HSE06.", "The values leave out spin–orbit coupling.", "The remaining notes are on the crystal's structure and ground state.", "The gap in r²SCAN is typically 20 to 30% too narrow, by our tests."], "values": {"electronic_permittivity": 5.86, "refractive_index": 2.42, "principal_refractive_indices": [2.381, 2.409, 2.469], "birefringence": 0.088, "reflectance_below_the_gap": 0.172, "electronic_polarisability_Å3_per_formula_unit": 14.4, "electronic_permittivity_tensor": [[5.8, 0, 0], [0, 5.67, 0], [0, 0, 6.1]], "born_charges_e": [{"site": "Zn1", "mean": 2.19, "tensor": [[2.65, 0, 0], [0, 1.61, 0.15], [0, -0.55, 2.32]]}, {"site": "Zn2", "mean": 2.22, "tensor": [[1.89, -0.2, -0.32], [0.33, 2.48, 0.06], [0.39, -0.27, 2.29]]}, {"site": "W", "mean": 3.95, "tensor": [[4.0, 0, 0], [0, 3.52, 0], [0, 0.06, 4.35]]}, {"site": "N1", "mean": -2.55, "tensor": [[-1.7, 0, 0], [0, -3.82, -0.73], [0, -0.86, -2.13]]}, {"site": "N2", "mean": -2.65, "tensor": [[-1.67, 0, 0], [0, -1.42, 0], [0, -0.05, -4.85]]}, {"site": "N3", "mean": -2.7, "tensor": [[-3.53, 1.16, -0.77], [0.74, -2.43, 0.39], [-0.77, 0.36, -2.14]]}]}, "structure": {"cell": {"a": 6.514, "b": 5.635, "c": 5.308}, "sites": [["Zn", "2a", 0, 0.1676, 0], ["Zn", "4b", 0.2486, 0.3324, 0.4992], ["W", "2a", 0, 0.83, 0.4999], ["N", "2a", 0, 0.1433, 0.6162], ["N", "2a", 0, 0.8292, 0.1496], ["N", "4b", 0.2366, 0.6735, 0.6158]], "relaxed_in": "r²SCAN", "starting_structure": "a calculated one from the Materials Project"}, "ground_state": {"method": "r²SCAN", "program": "dft", "energy_above_hull_meV_per_atom": 0, "magnetic_order": "none"}, "notes_on_the_results": {"notes": ["The field's k-mesh was a little too coarse. So the response is corrected by two thirds of the change that r²SCAN shows from that mesh to a converged one, since HSE06's electronic permittivity changed by about that share in our tests. Uncorrected, its mean is 5.81."]}, "run_times": {"this_property": ["HSE06 single point (16 atoms, 3×3×3 k-mesh): 59 s on 16 vCPUs (AMD EPYC).", "HSE06 DFPT permittivity and Born charges with their ground state (16 atoms, 3×3×3 k-mesh): 4.7 min on 16 vCPUs (AMD EPYC).", "r²SCAN DFPT permittivity and Born charges with their ground state, 2 runs (16 atoms): 48 s (3×3×3 k-mesh) and 64 s (48 k-points, 288-point k-mesh for the field's response in a reduced basis) on 16 vCPUs.", "Together these used 2.0 vCPU-hours."]}}